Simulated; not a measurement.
{"formula": "La2Ga2Si", "space_group": "C2/m", "property": "relaxed structure and formation energy", "method": {"name": "r²SCAN", "program": "dft", "known_error": "On alloys and other crystals with few anions or none in our tests, it missed measured formation enthalpies by 0.05 eV per atom and volumes by 1.5% on average. Its competing phases and elements may have used any of our builds. Put on one zero, their energies agreed within 0.13 meV per atom in nine of ten, but about one magnetic run in fifty ended in another state."}, "notes": ["The hull is built from a list of measured and predicted phases of these elements, in the same method. Most of those were relaxed by a learned potential and then loosely by DFT, which in a few left the potential's cell as it was.", "The states at the Fermi level are averaged over about 0.1 eV.", "A label such as La1 counts that element's sites, in the structure's order.", "The formation energy is relative to double hcp La, α-Ga and diamond Si."], "structure": {"cell": {"a": 11.469, "b": 4.182, "c": 11.194, "beta": 111.91}, "sites": [["La", "4i", 0.091, 0, 0.4021], ["La", "4i", 0.2983, 0, 0.8635], ["Ga", "4i", 0.0291, 0, 0.9057], ["Ga", "4i", 0.3506, 0, 0.3639], ["Si", "4i", 0.4295, 0, 0.1859]], "relaxed_in": "r²SCAN", "before_relaxation": {"source": "a calculated one from the Alexandria database", "space_group": "C2/m", "cell": {"a": 11.444, "b": 4.222, "c": 11.264, "beta": 113.81}, "sites": [["La", "4i", 0.0968, 0, 0.4014], ["La", "4i", 0.2947, 0, 0.8629], ["Ga", "4i", 0.0236, 0, 0.9028], ["Ga", "4i", 0.3609, 0, 0.3707], ["Si", "4i", 0.4319, 0, 0.1863]]}}, "values": {"formation_energy_eV_per_atom": -0.755, "energy_above_hull_meV_per_atom": 60, "cohesive_energy_eV_per_atom": 4.4, "band_gap_eV": 0.0, "states_at_fermi_level_per_eV_per_atom": 0.6, "unenhanced_sommerfeld_coefficient_mJ_per_K2_per_mol_of_atoms": 1.41, "density_g_per_cm3": 5.94, "volume_Å3_per_atom": 24.9, "magnetic_order": "none", "dimensions_of_bonding": 3, "is_polar": false, "nearest_neighbours_Å": {"Ga–Ga": 2.44, "Ga–Si": 2.45, "La–Ga": 3.16, "La–Si": 3.21}, "neighbours": {"La1": "6 Ga at 3.16 to 3.36 Å, 2 Si at 3.21 Å and 1 La at 3.55 Å", "La2": "4 Si (2 at 3.23, 1 at 3.35 and 1 at 3.37 Å) and 7 Ga at 3.24 to 3.34 Å", "Ga1": "1 Ga at 2.44 Å, 2 Si at 2.45 Å and 6 La at 3.20 to 3.34 Å", "Ga2": "1 Si at 2.48 Å and 7 La at 3.16 to 3.36 Å", "Si": "3 Ga (2 at 2.45 and 1 at 2.48 Å) and 6 La at 3.21 to 3.37 Å"}, "lowest_mixture_of_other_formulas": [{"formula": "LaGa2", "space_group": "P6/mmm", "share_of_atoms": 0.6, "formation_energy_eV_per_atom": -0.819, "structure_is_from": "the Materials Project"}, {"formula": "LaSi", "space_group": "Cmcm", "share_of_atoms": 0.4, "formation_energy_eV_per_atom": -0.809, "structure_is_from": "the Materials Project"}], "energy_above_that_mixture_meV_per_atom": 60}, "notes_on_the_results": {"notes": ["DFT reaches this structure both by itself and after a learned potential has taken the relaxation's first steps. No distortion of lower symmetry was looked for, except any that an order of spins or orbitals brings, so the crystal may be unstable against one.", "Another structure of this formula, one from OQMD in space group Cmcm, lies 51 meV per atom below the crystal. That structure has a formation energy of −0.806 eV per atom and 24.7 Å³ per atom, and is listed with 10 atoms in its primitive cell. On its own mesh of k-points, that structure's gap is zero in r²SCAN.", "No lower state came from starting with parallel or opposed spins. The first, coarse run had moments, which died in the relaxation."]}, "run_times": {"relaxation_and_ground_state": ["The learned potential PET-MAD, first guess at the structure, which DFT may not use (10 atoms): 20 s on 4 vCPUs (Intel Xeon).", "r²SCAN single point, 4 runs (10 atoms): from 8 s (180 k-points, light settings) to 33 s (40 k-points, spin-polarised) on 4 vCPUs (AMD EPYC), summing to 76 s.", "r²SCAN single point, 9 runs: from 8 s (10 atoms, 162 k-points, spin-polarised, light settings) to 24 s (20 atoms, 90 k-points, spin-polarised, light settings) on 16 vCPUs (AMD EPYC), summing to 1.9 min.", "r²SCAN relaxation, 3 runs (10 atoms): from 9 s (100 k-points, 5 steps) to 69 s (180 k-points, spin-polarised, 14 steps) on 16 vCPUs (AMD EPYC), summing to 2.3 min.", "r²SCAN single point with band energies (10 atoms, 180 k-points, bands at 282 k-points): 14 s on 16 vCPUs (AMD EPYC).", "Together these used 78 vCPU-minutes."]}}